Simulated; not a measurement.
{"formula": "SiSe2", "space_group": "P2_1/c", "property": "point defect", "of": {"defect": "interstitial Se"}, "method": {"name": "r²SCAN+rVV10 supercell at one k-point, searched from several starting structures in PBEsol, corrected for its size, and set against HSE06's band edges", "program": "VASP 6.6.1, with our DFT code for the band edges and the permittivity, and pydefect 0.10.1 for the correction"}, "notes": ["Charges from +2 to −2 were calculated, in a supercell of 96 atoms whose images lie 13.7 Å apart. There, at one mean-value k-point, away from Γ, VASP relaxed 19 defect structures with PBEsol, and then, with r²SCAN+rVV10, the best at each charge that the defect held. A relaxation stops, often at its first step in the second functional, once it is predicted to gain under 4 meV more in the first or 8 meV in the second, and that gain is counted. One that runs out of steps may have up to 50 meV left. The size correction (after Kumagai and Oba) uses a static permittivity of 4.4 to 8.0 by axis.", "The remaining notes are on the crystal's structure and ground state.", "A crystal with this formula and space group has been made, but this one began from another, predicted structure, and needn't have the same arrangement of atoms.", "The gap in r²SCAN+rVV10 is typically 20 to 30% too narrow, by our tests."], "caution": "Some of these results are doubtful; see the notes after them.", "structure": {"cell": {"a": 6.877, "b": 16.45, "c": 11.982, "beta": 90.69}, "sites": [["Si", "4e", 0.1616, 0.1543, 0.2789], ["Si", "4e", 0.1658, 0.5034, 0.2927], ["Si", "4e", 0.3355, 0.1507, 0.7227], ["Si", "4e", 0.336, 0.693, 0.2247], ["Se", "4e", 0.0888, 0.6707, 0.0996], ["Se", "4e", 0.1617, 0.0274, 0.2011], ["Se", "4e", 0.161, 0.2467, 0.1384], ["Se", "4e", 0.2236, 0.1119, 0.8938], ["Se", "4e", 0.281, 0.0347, 0.6219], ["Se", "4e", 0.3324, 0.6092, 0.3757], ["Se", "4e", 0.3379, 0.676, 0.7879], ["Se", "4e", 0.4177, 0.171, 0.3986]], "relaxed_in": "r²SCAN+rVV10", "starting_structure": "a guess, made by putting other elements into another crystal's structure, and relaxing or resizing it with learned potentials"}, "values": {"host_band_gap_eV": 3.09, "stable_charges": [1, 0, -1, -2], "transition_levels": [{"charges": "+1/0", "above_valence_band_eV": 0.33, "below_conduction_band_eV": 2.75}, {"charges": "0/-1", "above_valence_band_eV": 2.69, "below_conduction_band_eV": 0.4}, {"charges": "-1/-2", "above_valence_band_eV": 2.81, "below_conduction_band_eV": 0.27}], "formation_energy_with_fermi_level_at_valence_band_top_eV": {"+2": 0.55, "+1": 0.46, "0": 0.79, "-1": 3.48, "-2": 6.29}, "formation_energy_with_fermi_level_in_mid_gap_eV": 0.79, "growth_for_these_energies": {"favours_the_defect": "most", "chemical_potentials_from_elements_at_0_K_eV": {"Se": 0.0}, "in_equilibrium_with": ["elemental Se"]}, "opposite_growth": {"chemical_potentials_from_elements_at_0_K_eV": {"Se": -0.75}, "in_equilibrium_with": ["elemental Si"], "adds_to_formation_energy_eV": 0.75}, "unpaired_electrons": {"+1": 1, "0": 0, "-1": 1, "-2": 0}, "capture_of_a_carrier": {"charge_before": -1, "captures": "hole", "zero_phonon_line_eV": 2.69, "relaxation_energy_eV": 1.03, "mean_phonon_energy_meV": 26, "huang_rhys_factor": 39.6, "classical_barrier_to_nonradiative_capture_eV": 0.67, "emission_peak_if_radiative_eV": 1.66, "emission_width_at_300_K_eV": 0.57}}, "ground_state": {"method": "r²SCAN+rVV10", "program": "our DFT code", "energy_above_hull_meV_per_atom": 0, "magnetic_order": "none"}, "notes_on_the_results": {"notes": ["Aligned by the mean electrostatic potential, HSE06's valence-band top lies 0.32 eV below r²SCAN+rVV10's, and its conduction-band bottom 0.23 eV above r²SCAN+rVV10's, whose gap is 2.54 eV with the supercell's settings. Unless it is said below, a deep level stays put while those edges move, so its depth changes by that edge's shift.", "At a charge of −2, it has 1 Si at 2.21 Å, and 2 Se atoms have moved 0.7 to 0.8 Å away from it. At a charge of −1, with one unpaired electron and 86% of the atoms' spin on two Se, it has 1 Si at 2.19 Å, and one Se atom has moved 1.2 Å away from it. At a charge of 0, it has 1 Si at 2.27 Å and 1 Se at 2.35 Å, and one Se atom has moved 1.3 Å away from it. At a charge of +1, with one unpaired electron and 68% of the atoms' spin on three Se, it has 1 Si at 2.29 Å and 1 Se at 2.31 Å, and one Se atom has moved 1.1 Å away from it.", "At a charge of +2 it or the atoms near it can rearrange, but the best such structure that was found misses being stable by 0.09 eV where it comes nearest: it has 4 Se at 2.61 to 2.92 Å, and 2 Se atoms have moved 0.8 to 0.9 Å towards it.", "At a charge of −1 the defect can capture a hole from the valence-band top, which frees 2.69 eV. The atoms then move, by 8.4 amu^½ Å in mass-weighted distance, and give 1.03 eV to phonons, so the emission peaks at 1.66 eV. Of that relaxation, 0.06 eV is the correction for the cell's size, mostly for the ions' polarisation beyond it. The motion and its forces are only those within the cell. By the forces that set off that motion, the phonons' mean energy is 26 meV, and so the Huang–Rhys factor is 40. That makes the band 0.39 eV wide at half its height in the cold, and 0.57 eV at 300 K. The two states' parabolas cross 0.67 eV up, which is the classical barrier to capture without light. Any error in HSE06's gap passes into these energies. Stiff modes rule the phonons' mean energy, so the Huang–Rhys factor is a lower bound. In our tests in GaN, this method's emission peaks were 0.15 to 0.9 eV too low.", "That near the conduction-band bottom, and at so high a charge, (−1/−2) may not lie in the gap at all, given the error of the correction for the cell's size.", "The charge −1 is stable by only 0.06 eV, which is within this method's error, so it may not be stable at all. Each charge's spin was chosen at a k-point that splits degenerate levels, and in PBEsol unless another came close there, so a higher one may be the true one. Only its likeliest places were calculated, so a lower one may have been missed. Only the nearest neighbours are listed, so longer bonds may be left out. HSE06 often makes so wide a gap too narrow, by a few tenths of an eV or, in the widest, by over 2 eV, so levels may lie further from one edge or both than is given, and one just inside the true gap may be missed. The edges' error also passes into the formation energies of charged states, and of those with a shallow or localised carrier."], "on_the_method": {"known_error": "This sort of defect wasn't checked systematically, but donors' levels deeper than 0.1 eV were 0.4 eV from measured ones on average, and anion vacancies' 0.6 eV; formation energies were 0.5 eV off for Schottky and Frenkel pairs, nearly all in halides, and a like calculation of neutral oxygen vacancies was 0.8 eV off."}}, "run_times": {"this_property": ["Our DFT code, r²SCAN single point, 2 runs (48 atoms): 16 s (8 k-points) and 29 s (36 k-points) on 16 vCPUs (AMD EPYC).", "Our DFT code, r²SCAN single point with band energies, 3 runs (48 atoms): from 18 s (20 k-points, bands at 4 k-points) to 36 s (8 k-points, bands at 28 k-points) on 16 vCPUs (AMD EPYC), summing to 75 s.", "Our DFT code, HSE06 single point with band energies (48 atoms, 4 k-points, bands at 1 k-point): 6.7 min on 32 vCPUs (Intel Xeon).", "Our DFT code, r²SCAN DFPT Γ-point phonons, permittivity and Born charges with their ground state (48 atoms, 12 k-points, 24-point k-mesh for the density and further k-points of its own for the field's response): 7.5 min on 16 vCPUs (AMD EPYC).", "pydefect, finite-size charge corrections, 27 runs: 2 to 4 s each on 4 vCPUs (Intel Xeon), summing to 66 s.", "Its runs, timed or not, include those on the perfect crystal, and any on an element, but not those behind its hull of competing phases."]}}